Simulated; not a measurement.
{"formula": "MgMnO(PO4)", "space_group": "Cc", "property": "lattice thermal conductivity", "of": {"temperature_K": 600}, "method": {"name": "the phonons' Boltzmann equation with three-phonon, four-phonon and isotope scattering but none by spins, and wave-like tunnelling between branches, on forces from r²SCAN+U", "program": "The DFT code, phono3py 4.13 and FourPhonon 1.3, with our own scripts for the force constants", "known_error": "In our test of r²SCAN near 300 K on 7 crystals with such strongly damped phonons, it was typically a factor of 1.4 from the measured value, and mostly too low. None of those was a metal or a magnet, or held hydrogen."}, "notes": ["The crystal is taken as perfectly ordered, and any mixing of its elements on one kind of site, as in a solid solution, would usually lower the conductivity, and greatly if their masses differ widely.", "The conductivity is a mean over directions, for the perfect lattice as it is at 0 K, whether or not that survives to this temperature.", "The force constants were fitted to the forces in 70 randomly displaced supercells, with Born charges found by perturbation theory with PBEsol+U, on the crystal as relaxed in that, with a U of 3.9 eV on Mn.", "The forces are those of the antiferromagnetic state that was calculated, at 0 K. Heat that the spins carry is left out, and so is their scattering of phonons. That scattering would lower the lattice's part, above all where the spins are disordered. In our test at 300 K, MnF₂, MnO and MnTe, and NiO and Fe₂O₃ with a U, came out at 0.7 to 1.4 times their measured conductivities, but Cr₂O₃ at 3.4 times.", "The strongest bonds set the cubic forces' share, which says little of a loosely held atom.", "The carriers' medians are weighted by the heat that each mode carries, and that of the free path needn't be the product of the other two. These medians follow whichever modes still carry the heat, so more scattering can raise them.", "Branches are counted from the lowest at each wavevector.", "The phonons' mesh has 490 wavevectors, and a listed mode's share of the heat is that of all its equivalent wavevectors together. The modes nearest Γ also stand for the longer waves that the mesh misses, so their shares, and those of the lowest frequencies, depend on the mesh. The four-phonon rates are sampled at random, so the lifetime and share of a mode that is scattered mostly that way can be far off.", "Tunnelling between branches is in the conductivity, and is left out of the shares of the heat and of the medians.", "An element's sites are numbered in the order in which the structure lists them.", "The heat capacity and the diffusivity too are the vibrations' alone.", "Wavevectors q are in the reciprocal axes of the conventional cell.", "The remaining notes are on the crystal's structure and ground state.", "In our tests on oxides, the gap in r²SCAN with a U missed measured ones by 0.5 eV on average, and was about as often too wide as too narrow.", "r²SCAN+U can choose the wrong magnetic order, or give one to a crystal that really has none."], "caution": "Some of these results are doubtful; see the notes after them.", "structure": {"cell": {"a": 6.769, "b": 8.294, "c": 6.79, "beta": 113.69}, "sites": [["Mg", "4a", 0, 0.1823, 0], ["Mn", "4a", 0.0647, 0.4911, 0.7987], ["P", "4a", 0.0826, 0.1451, 0.5565], ["O", "4a", 0.0214, 0.2373, 0.7187], ["O", "4a", 0.0715, 0.4114, 0.0563], ["O", "4a", 0.1754, 0.2641, 0.4417], ["O", "4a", 0.2388, 0.0045, 0.668], ["O", "4a", 0.3898, 0.4501, 0.8932]], "relaxed_in": "r²SCAN+U (U = 1.7 eV on Mn)", "starting_structure": "a calculated one from the Materials Project"}, "values": {"conductivity_W_per_m_K": 2.4, "conductivity_by_axis_W_per_m_K": {"a": 2.3, "b": 2.5, "c": 2.6}, "principal_conductivities_W_per_m_K": [2.2, 2.5, 2.6], "isotopically_pure_conductivity_W_per_m_K": 2.4, "conductivity_in_100_nm_grains_W_per_m_K": 2.2, "conductivity_by_axis_within_one_100_nm_grain_W_per_m_K": {"a": 2.1, "b": 2.3, "c": 2.4}, "frequency_below_which_heat_is_carried_in_100_nm_grains_cm-1": {"50%": 94, "90%": 459}, "percent_of_heat_by_the_lowest_three_branches_in_100_nm_grains": 62, "lattice_thermal_diffusivity_mm2_per_s": 0.73, "isochoric_heat_capacity_MJ_per_m3_K": 3.34, "heat_carriers": {"median_free_path_nm": 5.2, "median_speed_km_per_s": 3.4, "median_lifetime_ps": 1.4, "percent_of_heat_capacity_that_carries_half_the_heat": 0.96}, "frequency_below_which_heat_is_carried_cm-1": {"50%": 81, "90%": 417}, "percent_of_heat_by_frequency_cm-1": {"0 to 100": 59, "100 to 200": 23, "200 to 300": 5, "300 to 400": 2, "400 to 500": 2, "500 to 600": 1, "600 to 700": 3, "over 700": 4}, "percent_of_heat_by_branch": {"1": 19, "2": 29, "3": 18, "4": 6, "5": 3, "6": 3, "7 to 48": 22}, "modes_that_carry_the_most_heat": [{"branch": 3, "at": "q = (0, 0, 1/7)", "equivalent_wavevectors": 2, "frequency_cm-1": 56, "speed_km_per_s": 6.9, "lifetime_ps": 7.9, "percent_of_heat": 4.0}, {"branch": 2, "at": "q = (0, 1/5, 0)", "equivalent_wavevectors": 2, "frequency_cm-1": 34, "speed_km_per_s": 4.2, "lifetime_ps": 12, "percent_of_heat": 2.6}, {"branch": 2, "at": "q = (1/7, 1/5, 0)", "equivalent_wavevectors": 4, "frequency_cm-1": 42, "speed_km_per_s": 3.7, "lifetime_ps": 8.1, "percent_of_heat": 2.2}, {"branch": 2, "at": "q = (0, 1/5, 1/7)", "equivalent_wavevectors": 4, "frequency_cm-1": 49, "speed_km_per_s": 4.4, "lifetime_ps": 5.2, "percent_of_heat": 1.9}, {"branch": 1, "at": "q = (0, 0, 1/7)", "equivalent_wavevectors": 2, "frequency_cm-1": 30, "speed_km_per_s": 3.9, "lifetime_ps": 12, "percent_of_heat": 1.9}, {"branch": 3, "at": "q = (1/7, 0, −1/7)", "equivalent_wavevectors": 2, "frequency_cm-1": 56, "speed_km_per_s": 6.4, "lifetime_ps": 4.0, "percent_of_heat": 1.8}, {"branch": 1, "at": "q = (1/7, 0, −1/7)", "equivalent_wavevectors": 2, "frequency_cm-1": 35, "speed_km_per_s": 4.8, "lifetime_ps": 6.9, "percent_of_heat": 1.7}, {"branch": 2, "at": "q = (0, 0, 1/7)", "equivalent_wavevectors": 2, "frequency_cm-1": 32, "speed_km_per_s": 4.5, "lifetime_ps": 7.8, "percent_of_heat": 1.7}], "heat_capacity_weighted_anharmonic_linewidth_percent_of_frequency": 5.4, "cubic_forces_at_classical_thermal_displacements_percent_of_harmonic": 19, "four_phonon_percent_of_heat_carrying_phonons_scattering": 18, "tunnelling_percent_of_conductivity": 35}, "ground_state": {"method": "r²SCAN+U", "program": "dft", "energy_above_hull_meV_per_atom": 46, "magnetic_order": "antiferromagnetic"}, "notes_on_the_results": {"notes": ["The direction of the lowest principal value lies 8° from the normal to b and c.", "The conductivity would be 16% higher without four-phonon scattering, and unchanged in the relaxation-time approximation.", "Our own correction for the longest sound waves, which phono3py's mesh samples poorly, gives 9% of the conductivity.", "The grains' walls are taken to scatter every phonon. The conductivity in grains includes 0.86 W/(m K) of tunnelling, which was calculated again with the walls' scattering added to the modes' widths. The values by axis within one grain include tunnelling.", "Tunnelling isn't calculated again for the mean values without four-phonon scattering and with one isotope of each element, but is held at 0.86 W/(m K).", "By the fitted force constants, the lowest optical mode at Γ is 97 cm⁻¹, with 79% of its kinetic energy on O (41% on O1 and 26% on O4) and 12% on Mg; and the lowest mode of the waves that double the cell, at q = (1/2, 1/2, 1/2), is 70 cm⁻¹, with 55% of its kinetic energy on O (19% on O1 and 16% on O3), 24% on Mg and 12% on Mn. A mode can be low because its atoms are heavy, so these shares needn't show which atom is held most loosely.", "At 600 K its phonons are strongly damped. Heat then also shifts their frequencies, which is left out, and can change the value by a third or more.", "A separate calculation of its harmonic spectrum, by frozen waves, found no imaginary mode at its own wavevectors."]}, "run_times": {"this_property": ["Drawing of randomly displaced supercells: 4 s on 4 vCPUs (AMD EPYC).", "r²SCAN+U single point, 74 runs (spin-polarised): from 21 s (96 atoms, 6 k-points) to 3.4 min (128 atoms, 2×2×2 k-mesh) on 16 vCPUs, summing to 98 min.", "PBEsol+U single point, 2 runs (32 atoms, 36 k-points, spin-polarised): 59 s each on 4 vCPUs (Intel Xeon).", "PBEsol+U single point (32 atoms, 120 k-points, spin-polarised): 20 s on 16 vCPUs (AMD EPYC).", "PBEsol+U search for the lowest filling of the orbitals (32 atoms, 8 k-points, spin-polarised, light settings): 24 s on 4 vCPUs (Intel Xeon).", "PBEsol+U relaxation (32 atoms, 36 k-points, spin-polarised, 7 steps): 20 s on 16 vCPUs (AMD EPYC).", "PBEsol+U single point with band energies, 2 runs (32 atoms, 120 k-points, spin-polarised): 51 s (bands at 25 k-points) and 1.9 min (bands at 70 k-points) on 16 vCPUs (Intel Xeon).", "PBEsol+U DFPT permittivity and Born charges with their ground state (32 atoms, 60 k-points, further k-points of its own for the field's response, spin-polarised): 2.5 min on 16 vCPUs (Intel Xeon).", "phono3py and FourPhonon, phonon Boltzmann transport with three-phonon scattering and randomly sampled four-phonon processes, after a fit of force constants to given forces (16 atoms, 490 three-phonon q-points): 11 min on 16 vCPUs (AMD EPYC).", "Together these used 31 vCPU-hours."]}}